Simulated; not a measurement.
{"formula": "LiVSeS", "space_group": "P6_3mc", "property": "effective masses", "method": {"name": "r²SCAN without spin–orbit coupling or phonons, as the bare bands' conductivity masses, averaged over each edge's carriers at 300 K", "program": "The DFT code and BoltzTraP2 26.3.1", "known_error": "We have no test on magnets, whose masses depend strongly on the functional."}, "notes": ["A carrier's mass is the harmonic mean over directions.", "The distance to the next band is the least at one k-point, among the states within 0.1 eV of the edge.", "The masses are averaged over magnetic domains.", "The moments are held in their order, which a real crystal may have lost at 300 K. Another order, even of nearly the same energy, can halve or double a heavy mass.", "The magnetic cell is 4 times as large as the crystal's primitive cell. That folds the bands, so the next band can be the same one, brought from another wavevector.", "The remaining notes are on the crystal's structure and ground state.", "r²SCAN can choose the wrong magnetic order, or give one to a crystal that really has none."], "caution": "Some of these results are doubtful; see the notes after them.", "values": {"electron_mass_mₑ": 2.5, "electron_masses_by_direction_mₑ": {"in the ab plane": 1.7, "along c": 23}, "electron_density_of_states_mass_mₑ": 4.0, "effective_density_of_conduction_states_at_300_K_per_cm3": 2e+20, "distance_to_the_next_conduction_band_of_its_spin_eV": 0.0, "hole_mass_mₑ": 2.6, "hole_masses_by_direction_mₑ": {"in the ab plane": 1.8, "along c": 20}, "hole_density_of_states_mass_mₑ": 5.7, "effective_density_of_valence_states_at_300_K_per_cm3": 3.4e+20, "distance_to_the_next_valence_band_of_its_spin_eV": 0.0}, "structure": {"cell": {"a": 3.407, "c": 13.024}, "sites": [["Li", "2a", 0, 0, 0], ["V", "2a", 0, 0, 0.2337], ["Se", "2b", "1/3", "2/3", 0.3561], ["S", "2b", "1/3", "2/3", 0.1233]], "relaxed_in": "r²SCAN", "starting_structure": "a calculated one from the Open Quantum Materials Database"}, "ground_state": {"method": "r²SCAN", "program": "dft", "energy_above_hull_meV_per_atom": 55, "magnetic_order": "antiferromagnetic"}, "notes_on_the_results": {"notes": ["The gap of these bands, 0.43 eV, is well under HSE06's, 1.39, but HSE06 can overstate the gaps of such compounds, so either may be the nearer.", "The real crystal may be a metal, without these band edges.", "The remaining notes are on the crystal's structure and ground state.", "A non-collinear magnetic order, of which none was calculated, is likely to be lower.", "In its magnetic order, a distortion shifts atoms by up to 0.01 Å, which is averaged out in the structure that is given.", "Without a U, the gap in r²SCAN of a compound with moments on an open d shell can be several times too narrow."]}, "run_times": {"this_property": ["r²SCAN single point with band energies, 6 runs (32 atoms, 108 k-points, spin-polarised): from 68 s (bands at 1 k-point) to 8.1 min (bands at 320 k-points) on 16 vCPUs, summing to 20 min.", "BoltzTraP2, band interpolation and Boltzmann transport (32 atoms, 16 bands, 281 irreducible k-points): 6 s on 4 vCPUs (AMD EPYC).", "Together these used 5.5 vCPU-hours."]}}